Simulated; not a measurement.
{"property": "capture of carriers at a defect's level", "host": "monoclinic HfO₂", "formula": "HfO2", "space_group": "P2_1/c", "defect": "La on a site of Hf next to Mg on a site of Hf", "symbol": "La_Hf–Mg_Hf", "level": "(+2/+1)", "series": ["Capture at the levels of La_Hf–Mg_Hf in monoclinic HfO₂", "Capture at the (+2/+1) level of La_Hf in monoclinic HfO₂, alone and with a neighbouring defect", "Capture at the (+2/+1) level of Mg_Hf in monoclinic HfO₂, alone and with a neighbouring defect"], "method": "Every value is calculated by DFT, and not measured, in our plane-wave PAW DFT code. Each is under its method's name: the screened hybrid HSE06; DD-r²SCAN, which is r²SCAN with a share of 1/ε∞ = 0.22 of unscreened exact exchange; the middle-range hybrid HISS; or plain r²SCAN, whose gap is too narrow. The cell has 144 sites, on r²SCAN's lattice, with one mean-value k-point and smooth cutoffs centred on 510 eV (HSE06 and HISS) and 540 eV (DD-r²SCAN and r²SCAN). Each charge's start came from a search of many sites, shapes and spins in r²SCAN and HSE06, on an earlier build. HSE06 relaxed those starts. To find two states that a downhill path joins, one charge's structure is then given the other charge and relaxed. Each method relaxed both states at those spins, and followed each along the line through the minima, with closed shells kept unpolarised. Lower electronic states were searched for at both minima's structures, and not at the other points. The points take a looser SCF tolerance than the default, which moved a test's energy by under 0.2 meV. Where the carrier leaves its orbital on the defect, the difference of the two curves is extended as a straight line. Levels have Kumagai and Oba's correction (Phys. Rev. B 89, 195205), and count from that method's own band edges. The ions beyond the cell are added, as a second vibration that a point charge displaces, to the relaxation energies, Huang–Rhys factors, light, barriers and cross-sections. Cross-sections follow Alkauskas, Yan and Van de Walle (Phys. Rev. B 90, 075202), on each method's anharmonic curves. All take HSE06's electron–phonon coupling with the bands within 26 meV of the edge, uncorrected for the cell's charge, and a point charge's Sommerfeld factor at HSE06's harmonic mean mass. That analysis is by our own code. There is no spin–orbit coupling, dispersion term, vibrational entropy or narrowing of the gap by vibrations.", "lab_check": {"result": "This kind missed most of the marks that were set before it was compared with measurements. Only its levels passed. The figures are HSE06's, mostly for Si, Ge and GaN, and no gate oxide or silicon nitride was checked.", "levels": "Passed in HSE06 and DD-r²SCAN, and missed in the other two. 55 of 57 were found, and missed by 0.13 eV on average (10% of the gap), and by up to 0.67. DD-r²SCAN's missed by 0.13, HISS's by 0.18 and r²SCAN's by 0.28. Differences within a host missed by 0.14 eV, which is 90% of their mean size, though those over 0.2 eV had the right sign in 93% of pairs. The only three in oxides (Ga₂O₃ and ZnO) were all about 0.4 eV too shallow (34 to 71% of their depth). HSE06's gaps of GaN and AlN are 8% too narrow, and the other hybrids' 5 to 16% too wide. Oxides' gaps may be further off.", "relaxation_energies": "Missed. 20 were too large by 0.17 eV on average (53% of the measured mean), as an offset and not a factor, and the other hybrids' were larger still. In GaN about 0.07 eV of that comes from how the measured ones are defined. Changes within a host were good to 28%, and those over 0.1 eV had the right sign in 96% of pairs. Ten phonon energies were 37% too low, largely as they leave out the ions beyond the cell.", "light": "Missed. All 16 energies were too low, by 0.45 eV on average (17%; DD-r²SCAN's missed by 12% and HISS's by 11%) and by up to 1.3 in ZnO, though changes over 0.2 eV within a host all had the right sign. Ten widths in GaN were within 11% on average, but their order was unreliable.", "cross_sections": "Missed badly. 30 of 44 got a value. The 16 that release under three times their relaxation energy were off by a median factor of 10, and by up to 10⁵. The other 14 were off by a median factor of about 6,000, and by up to 10¹⁰ or more, nearly all too low, as were all 7 at attractive centres.", "barriers": "Missed. The cross-sections' own had a value for only 11, which missed by 0.02 eV on average, or as much as their size. Of the 16 classical barriers on the curves, 8 were under 0.1 eV, and the rest were 0.12 to 2.3 eV. So a high barrier or a small cross-section here doesn't show that the real capture is slow."}, "known_error": "A random sample, of 69 levels of 25 defects, was repeated in HSE06 in a cell about twice as large, at one k-point. In gaps over 2 eV the levels moved by 0.3% of the gap on average, the relaxation energies by 1.5% of their mean and the barriers by 5% of theirs. In narrower gaps those were 1.3%, 7% and 27%, the last mostly in a few cases. Cross-sections typically moved under twofold, but at worst by over 10⁵ (in Ge). By the later, fuller set of those repeats, about one in nine distances between the minima, and one in seven Huang–Rhys factors, moved by 10% or more. Searching 26 crossings in all coordinates changed their barriers by about 20% of their mean, and lowered 5 by over 0.1 eV. In a small cell, VASP's HSE06 repeated 172 sums of the two relaxation energies to 0.3% of their mean in the wider gaps, and to 0.5% in the narrower. In one more it ended in another electronic state, and was 55% higher. A barrier that rests on an extended curve is rough. Searching 61 defects again, with three times the random moves, found a lower state at 7 of their 183 stable charges (4%).", "definitions": "Q is the mass-weighted distance along the straight line from the higher charge's minimum (x = 0) to the lower's (x = 1). A charge's relaxation energy is its energy at the other's structure above its own minimum. Its phonon energy is from the cell's curvature along Q about that minimum, and its Huang–Rhys factor counts the phonons in its relaxation. A barrier on the curves is the least classical energy at which the two states meet, with the carrier at its band's edge. Tunnelling or a crossing off the line can make a real activation energy far lower, and a repulsive centre's field adds to it. Marcus's is (released − λ)²/4λ, for the mean relaxation energy λ, where the two are within twofold. A capture is inverted if it releases more than the final charge's relaxation energy. Light's energies are vertical ones, between the level and that band's edge. They're given where they lie in the gap and both charges keep the carrier on the defect, and don't show that it glows. A width is at half height, for a Gaussian. It takes one vibration along the line for all those in the cell, and so is narrower than they would give wherever soft and stiff ones both take part. A cross-section is for direct capture by many phonons alone, into one final structure, and is the coefficient over √(3kT/m), with the density-of-states mass. It leaves out capture through excited or hydrogen-like states, other vibrations, Auger capture and light, so a real one can be far larger. The carrier is taken to be in its band, though many oxides trap holes by themselves. A host's atom between the sites, with an empty site beside it, has sometimes just swung aside by about 1 Å, with its bonds whole. A small v is a vacancy.", "notes_with_values_in_HSE06_unless_they_name_another_method": ["In this host HSE06 traps a hole with no defect, about 0.11 eV from its band's edge. So a defect binds one only by as much as its level is deeper than that.", "Some of these results are doubtful; see the notes after them."], "band_gap_eV": {"HSE06": 5.72, "DD-r²SCAN": 6.58, "HISS": 6.58, "r²SCAN": 4.59}, "level_above_valence_band_eV": {"HSE06": 0.47, "DD-r²SCAN": 0.98, "HISS": 1.0, "r²SCAN": -0.31}, "distance_between_the_minima_u½Å": {"HSE06": 3.29, "DD-r²SCAN": 3.36, "HISS": 3.43, "r²SCAN": 2.8}, "longest_move_of_an_atom_Å": {"HSE06": 0.21, "DD-r²SCAN": 0.22, "HISS": 0.23, "r²SCAN": 0.22}, "part_of_each_relaxation_energy_from_ions_beyond_the_cell_eV": 0.28, "states": [{"charge": 2, "net_spin_μB": 1, "structure_in_HSE06": "One La lies on a 7-fold site of Hf, with 7 O at 2.28 to 2.56 Å. One Mg lies 0.55 Å from a 7-fold site of Hf, with 7 O at 1.96 to 2.32 Å. Those two atoms are 3.52 Å apart. Of the host's other atoms, these have drawn together: O–O from 2.57 to 1.31 Å. Of the host's other atoms, these have drawn apart: Hf–O from 2.04 to 2.99 Å."}, {"charge": 1, "net_spin_μB": 2, "structure_in_HSE06": "One La lies on a 7-fold site of Hf, with 7 O at 2.27 to 2.55 Å. One Mg lies 0.47 Å from a 7-fold site of Hf, with 7 O at 1.99 to 2.40 Å. Those two atoms are 3.49 Å apart. Of the host's other atoms, these have drawn together: O–O from 2.57 to 1.31 Å. Of the host's other atoms, these have drawn apart: Hf–O from 2.04 to 2.95 Å."}], "electron_capture": {"reaction": "La_Hf–Mg_Hf(+2) + e⁻ → La_Hf–Mg_Hf(+1)", "centre": "attractive", "energy_released_eV": {"HSE06": 5.25, "DD-r²SCAN": 5.6, "HISS": 5.58, "r²SCAN": 4.9}}, "hole_capture": {"reaction": "La_Hf–Mg_Hf(+1) + h⁺ → La_Hf–Mg_Hf(+2)", "centre": "repulsive", "energy_released_eV": {"HSE06": 0.47, "DD-r²SCAN": 0.98, "HISS": 1.0, "r²SCAN": -0.31}}, "agreement_between_methods": {"the_level_lies": {"in the gap's lower half": "HSE06, DD-r²SCAN and HISS", "outside the gap": "r²SCAN"}}, "atoms_in_HSE06": {"bonds_and_near_distances_that_change_most_Å_from_+2_to_+1": ["O8–Mg1 2.319 → 2.098", "O5–Mg1 2.184 → 2.398", "Hf2–O8 2.164 → 2.013", "Hf1–O8 2.246 → 2.102", "Hf2–O14 2.184 → 2.317", "Hf2–O15 2.104 → 2.223"], "columns": "atom | place at x = 0, in Å from the defect's middle | move to x = 1, in Å | moments at x = 0 and 1, in μB | Bader charges likewise", "nearest_atoms": ["La1 | 0.09 -1.13 1.35 | 0.01 0.01 -0.02 | 0.03 0.05 | 2.21 2.21", "Mg1 | -0.09 1.13 -1.35 | 0.16 -0.12 -0.09 | 0.00 0.01 | 1.76 1.76", "O1 | -0.30 2.60 -2.62 | 0.02 -0.03 0.00 | 0.00 0.00 | -1.45 -1.45", "O2 | -1.26 -0.01 -0.23 | 0.02 0.01 -0.02 | 0.01 0.01 | -1.44 -1.44", "O3 | -0.76 0.00 -2.89 | -0.06 -0.02 -0.02 | 0.00 0.00 | -1.44 -1.44", "O4 | 1.76 1.65 -0.59 | 0.00 0.08 0.05 | -0.47 0.49 | -0.37 -0.38", "O5 | -0.72 2.68 0.05 | -0.01 0.03 0.01 | -0.01 0.01 | -1.42 -1.40", "O6 | 1.36 0.87 0.38 | 0.00 0.02 0.00 | -0.42 0.40 | -0.45 -0.47", "O7 | -0.78 -2.67 -0.09 | 0.01 0.00 0.00 | 0.00 0.00 | -1.39 -1.39", "O8 | 1.53 -0.48 -1.77 | 0.00 0.04 -0.08 | 0.80 0.04 | -0.83 -1.38", "O9 | 0.87 -0.29 3.39 | 0.00 -0.01 0.00 | 0.01 0.01 | -1.35 -1.35", "O10 | 2.20 -2.08 1.80 | -0.01 -0.01 -0.01 | 0.48 0.48 | -1.05 -1.06", "O11 | -1.15 -2.68 2.67 | 0.00 0.00 0.00 | 0.00 0.00 | -1.39 -1.40", "O12 | -1.61 0.11 2.51 | 0.01 0.00 -0.01 | 0.01 0.01 | -1.39 -1.39", "O13 | 2.06 -2.86 -0.81 | 0.04 -0.11 -0.02 | 0.07 0.01 | -1.34 -1.37", "Hf1 | 0.82 -1.07 -3.81 | 0.03 0.04 0.07 | 0.01 0.00 | 2.77 2.77", "Hf2 | 3.42 -1.53 -1.58 | -0.16 0.08 -0.02 | 0.00 0.00 | 2.76 2.76", "O14 | 4.48 -2.56 0.02 | -0.01 0.01 0.01 | 0.00 0.00 | -1.41 -1.41", "O15 | 4.92 -2.62 -2.56 | -0.03 0.02 0.00 | 0.00 0.00 | -1.40 -1.41"]}, "host_crystal": {"primitive_cell_Å": ["5.1136 0.0000 -0.0068", "0.0000 5.1816 0.0000", "-0.8647 0.0000 5.2237"], "supercell_matrix": [[-1, 2, -1], [1, 2, 1], [2, -1, -1]], "nearest_image_Å": 12.4, "means_over_directions_in_r²SCAN": {"optical_permittivity": 4.55, "static_permittivity": 17.6, "mean_longitudinal_optical_phonon_meV": 83}, "masses_of_one_band_and_valley_in_HSE06": {"electron": {"density_of_states": 1.6, "harmonic_mean": 1.3}, "hole": {"density_of_states": 3.1, "harmonic_mean": 2.7}}}, "notes_on_the_results": {"notes_with_values_in_HSE06_unless_they_name_another_method": ["The search for starts, in HSE06 or r²SCAN, met a state well under its own lowest La_Hf–Mg_Hf(+2), at this charge or another, in which the host had rearranged further or another defect had formed. That state wasn't taken as a start.", "In the search for starts La_Hf–Mg_Hf(+2) had another spin within 0.1 eV, so its spin is undecided.", "La_Hf–Mg_Hf(+2) has opposed moments, and may be a broken-symmetry stand-in for its true spin state.", "La_Hf–Mg_Hf(+1) is never the lowest charge (a negative U), by at least 0.27 eV: +2 and 0 are equal at 0.21 eV from the valence band's edge.", "The search for starts, in HSE06 or r²SCAN, met a state well under its own lowest La_Hf–Mg_Hf(+1), at this charge or another, in which the host had rearranged further or another defect had formed. That state wasn't taken as a start.", "In the search for starts La_Hf–Mg_Hf(+1) had another spin within 0.1 eV, so its spin is undecided.", "In HSE06, DD-r²SCAN, HISS and r²SCAN the carrier couldn't be followed, since in HSE06 another atom's moment also reverses between the two states, so there are no curves.", "In r²SCAN the level lies outside the gap, so one of the two charges would give up its carrier to a band.", "With no defect, this host traps two holes in HSE06 as an O–O bond, and this level is little deeper than that, if at all. "]}, "run_times": ["HSE06 relaxation and search for lower electronic states in our DFT code, 3 runs (144 atoms): 38 to 48 s each on one H100.", "HSE06 in our DFT code: both charges' relaxations, the points of both curves, and the searches for lower electronic states (144 atoms): 355 s on one H100.", "HSE06 relaxation of the perfect supercell, and band edges in the primitive cell, in our DFT code (144 atoms): 19 s on one H200.", "HSE06 electron–phonon couplings with the band edges in our DFT code (144 atoms): 120 s on one H100.", "DD-r²SCAN in our DFT code: both charges' relaxations, the points of both curves, and the searches for lower electronic states (144 atoms): 453 s on one H100.", "DD-r²SCAN relaxation of the perfect supercell, and band edges in the primitive cell, in our DFT code (144 atoms): 17 s on one H200.", "HISS in our DFT code: both charges' relaxations, the points of both curves, and the searches for lower electronic states (144 atoms): 447 s on one H100.", "HISS relaxation of the perfect supercell, and band edges in the primitive cell, in our DFT code (144 atoms): 49 s on one H200.", "r²SCAN in our DFT code: both charges' relaxations, the points of both curves, and the searches for lower electronic states (144 atoms): 2,321 s on 32 vCPUs (AMD EPYC 9755).", "r²SCAN relaxation of the perfect supercell, and band edges in the primitive cell, in our DFT code (144 atoms): 20 s on 32 vCPUs (AMD EPYC)."]}